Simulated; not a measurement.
{"formula": "SrIrPtGa2", "space_group": "P4/nmm", "property": "optical response and colour of a metal", "method": {"name": "r²SCAN", "program": "dft", "known_error": "In our tests on 21 metals, its reflectance near 633 nm missed the measured one by 4 percentage points in the median, but by 19 to 28 in copper, TiN and AuAl₂, and in an earlier test by 38 in VN."}, "notes": ["The spectrum is that of independent particles, without local fields or spin–orbit coupling. The free electrons' damping isn't calculated, but taken as 0.1 eV. The transitions between bands are smeared by 0.1 eV, and their lifetimes, which would smooth peaks and dips, are left out.", "A reflectance is a flat surface's at normal incidence, and the colour is that of its mirror reflection in daylight. They and ε are means over polarisations. The film is free-standing and has that mean ε, and the sunlight is AM1.5G. The sphere is far smaller than the wavelength, and a value for a range is a mean over photon energy.", "The lowest plasmon is taken as the first energy at which ε₁ rises through zero with an ε₂ under 2, or under 5 if that zero is sharp. The strongest peak of energy loss can lie far higher. Over 8 eV ε₁ often grazes zero, so the plasmon can be many eV wide, and another zero could have counted. Its energy hasn't been tested against measurement."], "caution": "The crystal's structure or ground state is in some doubt; see the notes after the results.", "values": {"unscreened_plasma_energy_of_free_electrons_eV": 4.3, "least_unscreened_plasma_energy_over_polarisations_eV": 3.43, "polarisation_of_plasmon_and_onset": "across c", "lowest_plasmon_eV": 13.05, "interband_onset_eV": null, "reflectance_percent": {"450 nm": 53, "550 nm": 56, "633 nm": 59, "650 nm": 60}, "permittivity_at_633_nm": {"ε1": -6.2, "ε2": 16}, "interband_ε2": {"0.5 eV": 67, "0.75 eV": 52, "1 eV": 41, "1.25 eV": 27, "1.5 eV": 23, "2 eV": 15, "3 eV": 10, "5 eV": 4.3}, "plasmonic_quality_−ε1/ε2_at_633_nm": 0.39, "colour_CIELAB": {"L*": 80, "a*": 3, "b*": 3, "C*": 4}, "sunlight_absorbed_by_an_opaque_piece_percent": 37, "daylight_through_a_10_nm_film_percent": 30, "width_of_hyperbolic_range_eV": 0.0, "absorption_of_a_small_sphere_in_water_um2_per_um3": {"400 to 700 nm": 21, "700 to 1350 nm": 5.3}, "mean_interband_ε2_from_800_to_2500_nm": 41}, "structure": {"origin_choice": 2, "cell": {"a": 4.334, "c": 10.282}, "sites": [["Sr", "2c", 0.25, 0.25, 0.2501], ["Ir", "2c", 0.25, 0.25, 0.6274], ["Pt", "2a", 0.75, 0.25, 0], ["Ga", "2b", 0.75, 0.25, 0.5], ["Ga", "2c", 0.25, 0.25, 0.87]], "relaxed_in": "r²SCAN", "starting_structure": "a calculated one from the Open Quantum Materials Database"}, "ground_state": {"method": "r²SCAN", "program": "dft", "energy_above_hull_meV_per_atom": 47, "magnetic_order": "none"}, "notes_on_the_results": {"notes": ["The free electrons' plasma energy is 4.30 eV (4.7 across c and 3.4 along c). The plasmon is given for light polarised across c, where the crystal conducts best. That polarisation's ε₁ first rises through zero at 5.17 eV, but with an ε₂ of 3.7 that is too damped to count as a plasmon. With such a loss a zero counts only if its width is under a fifth of its energy, and this one's width is 3.73 eV. The lowest zero that is sharp, or has little loss, is the plasmon at 13.05 eV.", "For light polarised across c, the ε₂ of the transitions between bands is already over 1 at 0.3 eV, the lowest energy that is looked at, so no onset is given. A clear window, in which it stays under 1 just above the plasmon, is looked for only where the plasmon lies under 5 eV.", "At 633 nm, depending on the polarisation, it reflects 58% across c and 62% along c, a contrast of 4 points.", "Between 0.5 and 5 eV, a small sphere of it in water absorbs with its most prominent peak at 4.70 eV, where its cross-section for each volume is 83 μm² per μm³ and ε is −1.7 + 4.2i for the polarisation that absorbs most. The sphere's plasmon needs ε₁ near −3.5 and a small ε₂.", "From 4.28 eV to 5.17 eV, ε₁ is negative for one polarisation and positive for another, and that is the widest of several such stretches. But to count as hyperbolic it has to be larger in size than ε₂ in both, and no such range is 0.05 eV wide. Within that stretch it comes nearest at 4.64 eV, where ε is −1.9 + 4.4i across c and 1.8 + 4.5i along c.", "The remaining notes are on the crystal's structure and ground state.", "Another structure of this formula, one from OQMD in space group P4/nmm too but with its atoms arranged differently, lies 42 meV per atom below the crystal."]}, "run_times": {"this_property": ["r²SCAN single point with independent-particle optics (10 atoms, 294 k-points, 147-point k-mesh for the optics, 163 bands, k·p interpolation between the k-points): 2.6 min on 4 vCPUs (Intel Xeon)."]}}